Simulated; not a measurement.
{"formula": "SrYAuSe3", "space_group": "Cmcm", "property": "orbital make-up of the electronic states", "method": {"name": "r²SCAN+rVV10, with Löwdin's projections of the states", "program": "our DFT code", "known_error": "In our tests on 61 crystals, our DFT code and VASP agreed within 0.05 eV on a centre and 1 point on a share nine times in ten, but another choice of orbitals often changes a share by 10 to 60% of itself, and typically moves a centre by 0.1 eV, or by 0.3 for an early metal's d and 0.7 for a metal's p."}, "notes": ["Our DFT code projects the states on free atoms' orbitals, made orthogonal by Löwdin's method, and our own script averages over energy, so counts and shares are approximate.", "A shell's centre is the mean energy of the middle 80% of its filled states, over all its element's atoms, and its marks are the means around their 10% and 90% points. Its count includes its share of the bonds, so a formally empty shell has one too.", "Energies are from the valence-band top, and states are counted down to −12 eV, or −17 for Y 4d and Se 4p. A shell may have gaps between its marks, so its centre is a mean and needn't be a level. Weight in a distant band can pull a mark far out, and the centre too.", "The shares of the highest filled and the lowest empty state are means over any states that are degenerate with them. Those within 0.3 eV can differ, since a flatter band nearby can outweigh that state.", "The rest of the states lies in shells that aren't named, such as most elements' outer s, or in no orbital, as between the atoms. At the lowest empty state it is so large that the named shells are a poor description. Most metals' empty p shells aren't projected on, so their neighbours' counts and shares take in part of that weight.", "The empty d shell of Sr is projected on for the shares, and not for the counts.", "The d shells of Sr and Y are wide enough to take in part of the neighbours' states, so their weight in the filled states can be too high.", "These states are calculated without spin–orbit coupling, which would split Au 5d and Se 4p.", "The remaining notes are on the crystal's structure and ground state.", "The gap in r²SCAN+rVV10 is typically 20 to 30% too narrow, by our tests."], "values": {"filled_shells": {"Y 4d": {"electrons_per_atom": 1.9, "centre_eV": null, "lower_mark_eV": null, "upper_mark_eV": -1.2}, "Au 5d": {"electrons_per_atom": 9.6, "centre_eV": -4.03, "lower_mark_eV": -5.1, "upper_mark_eV": -1.4}, "Se 4p": {"electrons_per_atom": 4.9, "centre_eV": -2.73, "lower_mark_eV": -5.0, "upper_mark_eV": -0.9}}, "shares_within_0.3_eV_of_the_valence_band_top_percent": {"Se 4p": 74, "Au 5d": 19, "Sr 4d": 3, "Y 4d": 2, "the rest": 2}, "shares_within_0.3_eV_of_the_conduction_band_bottom_percent": {"Y 4d": 56, "Sr 4d": 18, "Se 4p": 9, "Au 5d": 3, "the rest": 15}, "shares_of_the_highest_filled_state_percent": {"Se 4p": 79, "Au 5d": 17, "Sr 4d": 2, "the rest": 1}, "shares_of_the_lowest_empty_state_percent": {"Se 4p": 21, "Y 4d": 12, "the rest": 66}}, "structure": {"cell": {"a": 4.124, "b": 13.713, "c": 10.616}, "sites": [["Sr", "4c", 0, 0.2426, 0.25], ["Y", "4a", 0, 0, 0], ["Au", "4c", 0, 0.5334, 0.25], ["Se", "4c", 0, 0.9109, 0.25], ["Se", "8f", 0, 0.3566, 0.5533]], "relaxed_in": "r²SCAN+rVV10", "starting_structure": "a calculated one from the Alexandria database"}, "ground_state": {"method": "r²SCAN+rVV10", "program": "our DFT code", "energy_above_hull_meV_per_atom": 50, "magnetic_order": "none"}, "notes_on_the_results": {"notes": ["Part of Y 4d lies far down, among the s bands, which pull its lower mark down to −10.9 eV, and can pull its centre too, which comes out at −3.45 eV, so neither is given as a value."]}, "run_times": {"this_property": ["Our DFT code, r²SCAN+rVV10 single point with density of states, 2 runs (12 atoms, 147 k-points, 1,176-point k-mesh for the density of states): 38 to 69 s each on 16 vCPUs (AMD EPYC).", "Of these, the runs added for the analysis of the shells (methods run: r²SCAN+rVV10) used 10 vCPU-minutes.", "Of these, the runs added for the analysis of the band edges (methods run: r²SCAN+rVV10) used 18 vCPU-minutes.", "A calculation may also rest on runs that weren't added for it."]}}